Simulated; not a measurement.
{"formula": "Cu11Mg4O15", "space_group": "Pmm2", "property": "electric field gradients and quadrupole couplings", "method": {"name": "r²SCAN+U (U = 3 eV on Cu)", "program": "dft", "known_error": "In our tests on 74 crystals, none a known magnet or with a U, 83 quadrupole couplings lay typically 10% from the measured ones, but small ones can be far off, and in four salts with nearly degenerate d orbitals Fe's Mössbauer splittings were mostly 1.6 to 3 times too large."}, "notes": ["The gradients are for atoms at rest. Vzz is the tensor's principal value of largest size. A coupling is the size of eQVzz/h, for the isotope's tabulated quadrupole moment Q (Stone, IAEA, INDC(NDS)-0833, 2021). A site's number counts its element's sites in the structure's order.", "The gradients are those of the magnetic state, whose order, uneven filling of the orbitals or slight distortion can give a site a gradient or an asymmetry that the structure's symmetry forbids. Where it makes a site's atoms differ, the largest is given. An NQR line leaves out the hyperfine field of that order, which would split it.", "The remaining notes are on the crystal's structure and ground state.", "In our tests on ten oxides and oxychlorides of divalent Cu, the gap in r²SCAN with a U missed measured ones by 0.4 eV on average, and was from 1.0 too narrow to 0.4 too wide.", "r²SCAN+U can choose the wrong magnetic order, or give one to a crystal that really has none."], "caution": "Some of these results are doubtful; see the notes after them.", "values": {"sites": {"Cu1": {"Vzz_1e21_V_per_m2": 25.3, "asymmetry": 0.07, "Vzz_axis": "along a (towards a neighbouring O)", "isotope": "63Cu", "quadrupole_coupling_size_MHz": 134, "highest_NQR_line_MHz": 67.3}, "Cu2": {"Vzz_1e21_V_per_m2": 25.3, "asymmetry": 0.08, "Vzz_axis": "along a (towards a neighbouring O)", "isotope": "63Cu", "quadrupole_coupling_size_MHz": 134, "highest_NQR_line_MHz": 67.3}, "Cu3": {"Vzz_1e21_V_per_m2": -10.6, "asymmetry": 0.1, "Vzz_axis": "at 86° to its shortest bond (to O)", "isotope": "63Cu", "quadrupole_coupling_size_MHz": 56.6, "highest_NQR_line_MHz": 28.4}, "Cu4": {"Vzz_1e21_V_per_m2": -10.8, "asymmetry": 0.09, "Vzz_axis": "at 86° to its shortest bond (to O)", "isotope": "63Cu", "quadrupole_coupling_size_MHz": 57.6, "highest_NQR_line_MHz": 28.9}, "Cu5": {"Vzz_1e21_V_per_m2": -10.4, "asymmetry": 0.13, "Vzz_axis": "at 87° to its shortest bond (to O)", "isotope": "63Cu", "quadrupole_coupling_size_MHz": 55.6, "highest_NQR_line_MHz": 27.9}, "Cu6": {"Vzz_1e21_V_per_m2": -10.4, "asymmetry": 0.14, "Vzz_axis": "at 85° to its shortest bond (to O)", "isotope": "63Cu", "quadrupole_coupling_size_MHz": 55.4, "highest_NQR_line_MHz": 27.8}, "Cu7": {"Vzz_1e21_V_per_m2": -10.4, "asymmetry": 0.13, "Vzz_axis": "at 87° to its shortest bond (to O)", "isotope": "63Cu", "quadrupole_coupling_size_MHz": 55.5, "highest_NQR_line_MHz": 27.8}, "Cu8": {"Vzz_1e21_V_per_m2": -10.6, "asymmetry": 0.14, "Vzz_axis": "at 86° to its shortest bond (to O)", "isotope": "63Cu", "quadrupole_coupling_size_MHz": 56.5, "highest_NQR_line_MHz": 28.3}, "Cu9": {"Vzz_1e21_V_per_m2": -11.5, "asymmetry": 0.08, "Vzz_axis": "at 85° to its shortest bond (to O)", "isotope": "63Cu", "quadrupole_coupling_size_MHz": 61.1, "highest_NQR_line_MHz": 30.6}, "Cu10": {"Vzz_1e21_V_per_m2": -11.5, "asymmetry": 0.09, "Vzz_axis": "at 85° to its shortest bond (to O)", "isotope": "63Cu", "quadrupole_coupling_size_MHz": 61.3, "highest_NQR_line_MHz": 30.7}, "Cu11": {"Vzz_1e21_V_per_m2": -10.4, "asymmetry": 0.16, "Vzz_axis": "at 86° to its shortest bond (to O)", "isotope": "63Cu", "quadrupole_coupling_size_MHz": 55.1, "highest_NQR_line_MHz": 27.6}, "Cu12": {"Vzz_1e21_V_per_m2": -10.3, "asymmetry": 0.16, "Vzz_axis": "at 86° to its shortest bond (to O)", "isotope": "63Cu", "quadrupole_coupling_size_MHz": 54.9, "highest_NQR_line_MHz": 27.6}, "Mg1": {"Vzz_1e21_V_per_m2": -1.81, "asymmetry": 0.2, "isotope": "25Mg", "quadrupole_coupling_size_MHz": 8.71, "highest_NQR_line_MHz": 2.59}, "Mg2": {"Vzz_1e21_V_per_m2": -1.81, "asymmetry": 0.27, "isotope": "25Mg", "quadrupole_coupling_size_MHz": 8.69, "highest_NQR_line_MHz": 2.57}, "Mg3": {"Vzz_1e21_V_per_m2": -1.84, "asymmetry": 0.25, "isotope": "25Mg", "quadrupole_coupling_size_MHz": 8.84, "highest_NQR_line_MHz": 2.62}, "Mg4": {"Vzz_1e21_V_per_m2": -1.89, "asymmetry": 0.33, "isotope": "25Mg", "quadrupole_coupling_size_MHz": 9.09, "highest_NQR_line_MHz": 2.67}, "Mg5": {"Vzz_1e21_V_per_m2": -1.91, "asymmetry": 0.32, "isotope": "25Mg", "quadrupole_coupling_size_MHz": 9.21, "highest_NQR_line_MHz": 2.71}, "Mg6": {"Vzz_1e21_V_per_m2": -1.89, "asymmetry": 0.32, "isotope": "25Mg", "quadrupole_coupling_size_MHz": 9.09, "highest_NQR_line_MHz": 2.67}, "Mg7": {"Vzz_1e21_V_per_m2": -1.86, "asymmetry": 0.31, "isotope": "25Mg", "quadrupole_coupling_size_MHz": 8.94, "highest_NQR_line_MHz": 2.63}, "Mg8": {"Vzz_1e21_V_per_m2": -1.9, "asymmetry": 0.32, "isotope": "25Mg", "quadrupole_coupling_size_MHz": 9.14, "highest_NQR_line_MHz": 2.69}, "O1": {"Vzz_1e21_V_per_m2": -6.09, "asymmetry": 0.53, "isotope": "17O", "quadrupole_coupling_size_MHz": 3.77, "highest_NQR_line_MHz": 1.08}, "O2": {"Vzz_1e21_V_per_m2": -5.97, "asymmetry": 0.51, "isotope": "17O", "quadrupole_coupling_size_MHz": 3.7, "highest_NQR_line_MHz": 1.06}, "O3": {"Vzz_1e21_V_per_m2": -6.07, "asymmetry": 0.54, "isotope": "17O", "quadrupole_coupling_size_MHz": 3.76, "highest_NQR_line_MHz": 1.07}, "O4": {"Vzz_1e21_V_per_m2": -6.04, "asymmetry": 0.52, "isotope": "17O", "quadrupole_coupling_size_MHz": 3.74, "highest_NQR_line_MHz": 1.07}, "O5": {"Vzz_1e21_V_per_m2": -6.04, "asymmetry": 0.54, "isotope": "17O", "quadrupole_coupling_size_MHz": 3.74, "highest_NQR_line_MHz": 1.07}, "O6": {"Vzz_1e21_V_per_m2": 3.11, "asymmetry": 0.77, "isotope": "17O", "quadrupole_coupling_size_MHz": 1.93, "highest_NQR_line_MHz": 0.529}, "O7": {"Vzz_1e21_V_per_m2": -6.17, "asymmetry": 0.53, "isotope": "17O", "quadrupole_coupling_size_MHz": 3.82, "highest_NQR_line_MHz": 1.09}, "O8": {"Vzz_1e21_V_per_m2": 3.12, "asymmetry": 0.75, "isotope": "17O", "quadrupole_coupling_size_MHz": 1.93, "highest_NQR_line_MHz": 0.533}, "O9": {"Vzz_1e21_V_per_m2": -6.21, "asymmetry": 0.49, "isotope": "17O", "quadrupole_coupling_size_MHz": 3.84, "highest_NQR_line_MHz": 1.11}, "O10": {"Vzz_1e21_V_per_m2": -6.13, "asymmetry": 0.56, "isotope": "17O", "quadrupole_coupling_size_MHz": 3.79, "highest_NQR_line_MHz": 1.08}, "O11": {"Vzz_1e21_V_per_m2": 5.95, "asymmetry": 0.95, "isotope": "17O", "quadrupole_coupling_size_MHz": 3.68, "highest_NQR_line_MHz": 0.982}, "O12": {"Vzz_1e21_V_per_m2": -6.51, "asymmetry": 0.57, "isotope": "17O", "quadrupole_coupling_size_MHz": 4.03, "highest_NQR_line_MHz": 1.14}, "O13": {"Vzz_1e21_V_per_m2": 4.86, "asymmetry": 0.63, "isotope": "17O", "quadrupole_coupling_size_MHz": 3.01, "highest_NQR_line_MHz": 0.846}, "O14": {"Vzz_1e21_V_per_m2": -6.48, "asymmetry": 0.57, "isotope": "17O", "quadrupole_coupling_size_MHz": 4.01, "highest_NQR_line_MHz": 1.14}, "O15": {"Vzz_1e21_V_per_m2": 4.84, "asymmetry": 0.63, "isotope": "17O", "quadrupole_coupling_size_MHz": 3.0, "highest_NQR_line_MHz": 0.843}, "O16": {"Vzz_1e21_V_per_m2": -5.83, "asymmetry": 0.95, "isotope": "17O", "quadrupole_coupling_size_MHz": 3.61, "highest_NQR_line_MHz": 0.963}, "O17": {"Vzz_1e21_V_per_m2": 5.78, "asymmetry": 0.96, "isotope": "17O", "quadrupole_coupling_size_MHz": 3.58, "highest_NQR_line_MHz": 0.953}, "O18": {"Vzz_1e21_V_per_m2": -5.86, "asymmetry": 0.96, "isotope": "17O", "quadrupole_coupling_size_MHz": 3.63, "highest_NQR_line_MHz": 0.966}, "O19": {"Vzz_1e21_V_per_m2": 5.74, "asymmetry": 0.99, "isotope": "17O", "quadrupole_coupling_size_MHz": 3.55, "highest_NQR_line_MHz": 0.942}, "O20": {"Vzz_1e21_V_per_m2": 5.81, "asymmetry": 0.95, "isotope": "17O", "quadrupole_coupling_size_MHz": 3.6, "highest_NQR_line_MHz": 0.958}}}, "structure": {"cell": {"a": 3.981, "b": 9.379, "c": 15.952}, "sites": [["Cu", "1a", 0, 0, 0], ["Cu", "1a", 0, 0, 0.4004], ["Cu", "2g", 0, 0.3369, 0.1624], ["Cu", "2g", 0, 0.3357, 0.7619], ["Cu", "2g", 0, 0.3366, 0.3616], ["Cu", "2g", 0, 0.3372, 0.5625], ["Cu", "2g", 0, 0.3368, 0.9613], ["Cu", "2h", 0.5, 0.1635, 0.6919], ["Cu", "2h", 0.5, 0.1647, 0.0915], ["Cu", "2h", 0.5, 0.1645, 0.492], ["Cu", "2h", 0.5, 0.1645, 0.2909], ["Cu", "2h", 0.5, 0.1647, 0.8907], ["Mg", "1a", 0, 0, 0.2007], ["Mg", "1a", 0, 0, 0.6011], ["Mg", "1a", 0, 0, 0.8008], ["Mg", "1d", 0.5, 0.5, 0.0526], ["Mg", "1d", 0.5, 0.5, 0.2531], ["Mg", "1d", 0.5, 0.5, 0.4528], ["Mg", "1d", 0.5, 0.5, 0.6534], ["Mg", "1d", 0.5, 0.5, 0.8526], ["O", "1b", 0, 0.5, 0.0349], ["O", "1b", 0, 0.5, 0.2356], ["O", "1b", 0, 0.5, 0.4351], ["O", "1b", 0, 0.5, 0.6357], ["O", "1b", 0, 0.5, 0.8347], ["O", "1c", 0.5, 0, 0.0175], ["O", "1c", 0.5, 0, 0.2183], ["O", "1c", 0.5, 0, 0.4179], ["O", "1c", 0.5, 0, 0.6184], ["O", "1c", 0.5, 0, 0.8184], ["O", "2g", 0, 0.1538, 0.7028], ["O", "2g", 0, 0.1551, 0.1043], ["O", "2g", 0, 0.1578, 0.2999], ["O", "2g", 0, 0.155, 0.5049], ["O", "2g", 0, 0.158, 0.8995], ["O", "2h", 0.5, 0.3463, 0.1504], ["O", "2h", 0.5, 0.3458, 0.3508], ["O", "2h", 0.5, 0.3463, 0.5506], ["O", "2h", 0.5, 0.3459, 0.7505], ["O", "2h", 0.5, 0.346, 0.9506]], "relaxed_in": "r²SCAN+U (U = 3 eV on Cu)", "starting_structure": "a calculated one from the Materials Project"}, "ground_state": {"method": "r²SCAN+U", "program": "dft", "energy_above_hull_meV_per_atom": 34, "magnetic_order": "antiferromagnetic"}, "notes_on_the_results": {"notes": ["By Löwdin's projections, Cu1's d orbitals hold 9.28 electrons, and dxy + dx²−y² − (dxz + dyz)/2 − dz² is +0.68, with z along the axis of Vzz; Cu10's d orbitals hold 9.32 electrons, and dxy + dx²−y² − (dxz + dyz)/2 − dz² is −0.60, with z along the axis of Vzz; Cu2's d orbitals hold 9.28 electrons, and dxy + dx²−y² − (dxz + dyz)/2 − dz² is +0.68, with z along the axis of Vzz. These counts move charge from anions to cations, so they compare only between sites with like neighbours, and to about 0.03 electron. A positive imbalance makes Vzz more positive, but uneven p orbitals, which aren't counted, often outweigh it.", "Where the asymmetry is near 1, Vzz's sign and axis say little.", "The remaining notes are on the crystal's structure and ground state.", "The electrons with a U may settle in several states, and this is the lowest that a search found in this cell."]}, "run_times": {"this_property": ["r²SCAN+U single point with electric field gradients (120 atoms, 36 k-points, spin-polarised): 14 min on 32 vCPUs (AMD EPYC).", "r²SCAN+U single point (120 atoms, 36 k-points, spin-polarised): 14 min on 32 vCPUs (AMD EPYC).", "Together these used 15 vCPU-hours."]}}